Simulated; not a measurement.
{"formula": "La2AuZn4Ge3", "space_group": "P-4m2", "property": "plasma frequency and Fermi velocity", "method": {"name": "r²SCAN", "program": "The DFT code and BoltzTraP2 26.3.1", "known_error": "In our tests on 28 metals, its plasma frequencies missed the measured ones by 13% in the median and were mostly too high, most of all in the magnets Fe and FeSn, at 1.7 and 2.6 times the measured."}, "notes": ["BoltzTraP2 interpolated the bands from 252 irreducible k-points. The sums over the Fermi surface are at 300 K, without spin–orbit coupling. The plasma frequency is Drude's, unscreened. All electrons are taken to have one mean free path λ, which isn't calculated. Correlations that make electrons heavier are left out."], "values": {"plasma_frequency_eV": 3.4, "rms_fermi_velocity_1e5_m_per_s": 6.98, "resistivity_times_mean_free_path_1e-16_ohm_m2": 32.4, "lowest_plasma_frequency_eV": 1.29, "highest_plasma_frequency_eV": 4.06, "resistivity_times_mean_free_path_along_best_axis_1e-16_ohm_m2": 23.3, "resistivity_times_mean_free_path_along_worst_axis_1e-16_ohm_m2": 147}, "structure": {"cell": {"a": 4.336, "c": 10.518}, "sites": [["La", "2g", 0, 0.5, 0.2492], ["Au", "1a", 0, 0, 0], ["Zn", "1c", 0.5, 0.5, 0.5], ["Zn", "1d", 0, 0, 0.5], ["Zn", "2g", 0, 0.5, 0.8689], ["Ge", "1b", 0.5, 0.5, 0], ["Ge", "2g", 0, 0.5, 0.6351]], "relaxed_in": "r²SCAN", "starting_structure": "a calculated one from the Alexandria database"}, "ground_state": {"method": "r²SCAN", "program": "dft", "energy_above_hull_meV_per_atom": 16, "magnetic_order": "none"}, "notes_on_the_results": {"notes": ["The plasma frequency is 4.06 eV in the ab plane and 1.29 along c, with a root mean square of 3.40. On their own k-mesh, these sums have 0.18 states per eV and atom at the Fermi level.", "The resistivity times λ is 23.3 × 10⁻¹⁶ Ω m² in the ab plane and 147 along c, with a harmonic mean of 32.4."]}, "run_times": {"this_property": ["r²SCAN single point with band energies (10 atoms, 256 k-points, bands at 50 k-points): 20 s on 4 vCPUs (AMD EPYC).", "r²SCAN single point with band energies, 4 runs (10 atoms, 256 k-points): from 15 s (bands at 115 k-points) to 30 s (bands at 320 k-points) on 16 vCPUs (AMD EPYC), summing to 92 s.", "BoltzTraP2, band interpolation and Boltzmann transport, 3 runs (10 atoms, 4 bands): from 3 s (50 irreducible k-points) to 4 s (252 irreducible k-points) on 4 vCPUs (Intel Xeon), summing to 11 s.", "Together these used 27 vCPU-minutes."]}}